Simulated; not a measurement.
{"film": "amorphous In–Ga–Zn oxide (In:Ga:Zn = 4:1:1)", "defect": "an oxygen vacancy", "method": "Plane-wave PAW DFT in VASP 6.6.1, with the potentials In_d, Ga_d_GW, Zn, O and H, at 450 eV, in a periodic amorphous cell of about 72 metal atoms, made self-consistent at the one k-point (¼, ¼, ¼). Each run begins with a rough one in PBEsol, which in a charged cell gives a BRMIX warning, as it starts from neutral atoms. Every run is a single point at a structure that r²SCAN relaxed in our DFT code, in a cell that a learned potential had quenched. A defect's structure is a minimum from a search about one site. It needn't be the lowest there, nor its charge the stable one. The cell has one defect for about 100 O, and a uniform background cancels any charge. Its O are matched to the perfect film's by the least movement, which also names any vacant site, and a distance from the defect is from the nearest of that site and its H. r²SCAN and LAK are meta-GGAs, and HSE06 is a screened hybrid. A shift is a core electron's binding energy, as XPS sees it, less its element's mean in the perfect cell. An initial-state shift has no hole, and is that of the depth of r²SCAN's 1s level, for the metals too. A shift with the hole comes from the cost in total energy of taking an electron from one atom's O 1s, In 3d, Ga 2p or Zn 2p shell and out of the cell, while the valence electrons relax, without spin, and the atoms and the other core electrons are held. That cost less the 1s level's depth is set against its mean over eight O, or two atoms of that metal, drawn at random from the perfect cell, and the difference is added to the initial-state shift. A defect's cell is aligned with the perfect one on the levels of the half of the atoms that lie furthest from the defect. The atoms described are any hydroxyl's O, the nearest metal to any H on metal and, where electrons are trapped, the nearby metal or pair of metals whose spheres gain most s electrons in r²SCAN. Beside an H, those must also match the metals that hold the electrons in our DFT code. If that leaves no O or no metal, the most changed one is added, which is that within 4 Å whose 1s level the defect moves most, up or down. In, Ga and Zn count as bonded to O within 2.65, 2.35 and 2.5 Å, and to H within 2.45, 2.2 and 2.25, and H to O within 1.3.", "film's_making": "The film is modelled by 7 cubic, periodic and stoichiometric cells of 174 atoms, with no surface and no hydrogen of their own. A learned potential cooled each from a melt, at 10 K/ps from 1,900 to 700 K, at no pressure. 1 more of this film's cells was dropped for beginning to crystallise. r²SCAN relaxed the cells to zero pressure, though a cube keeps a shear stress of about 1 GPa, and aged them: it put a vacancy (neutral, and +2) or a proton at each O, or a hydride beside each metal atom, relaxed, undid that and relaxed again, and kept any form that was over 0.04 eV lower with no O–O or metal–metal bond. A wider search can still find lower ones. A sputtered or ALD film isn't made so, and its structure may differ.", "known_errors": "An initial-state shift can have the wrong sign beside a defect: in our first 450 or so defects, r²SCAN's hole added 0.4 to 1.0 eV at a hydroxyl, and took 0.3 to 1.0 eV from a metal with trapped electrons, 0.2 ± 0.1 from a hydride's metal and 0.1 ± 0.2 from an O beside a vacancy. Beside a charged defect that was alone, with no free carriers, the shifts would be roughly 0.2 eV higher for each positive charge and lower for each negative one, which can be 100% of them, and that isn't added. The few drawn atoms leave the zero of the shifts with a hole unsure by about 0.04 eV, or 8% of a shift of 0.5 eV. In five defects' cells, a cutoff of 600 eV or four k-points moved r²SCAN's shifts by at most 0.01 eV, or 2% of their mean size. Between gases, such shifts were within about 5% of those of PySCF with all electrons, though each metal had only two or three gases. No larger cell was tried, and no second code has repeated a film.", "lab_check": "Against hydroxyls' measured O 1s shifts in eight crystalline hydroxides and oxyhydroxides, r²SCAN's were 14% (0.16 eV) off on average, mostly too small, which passes our bar of 25%. LAK's and HSE06's were 12% off. In amorphous InGaZnO₄, ZnGa₂O₄ and ZnAl₂O₄, seven separations of O 1s from a metal's line, less the same in that metal's own oxide, were 92% (0.23 eV) off in r²SCAN, which misses that bar, though the sources themselves scatter by 0.1 to 0.3 eV. The shifts of metal–metal bonds in GaSe and InSe had the right sign and were 33% too small, but are too few for a test. No shift at a vacancy or a hydride was checked.", "series": "XPS shifts: oxygen vacancies in amorphous In–Ga–Zn oxide (In:Ga:Zn = 4:1:1)", "cell": {"name": "cell 1, site 126", "atoms_with_no_defect": "In48 Ga12 Zn12 O102", "side_Å": 13.16, "film's_density_g/cm³": 6.37}, "charge": "0", "metals_about_the_vacant_site_in_the_perfect_film": "InGaZn2", "atoms_within_4_Å_of_the_defect_or_described_below,_by_their_numbers_in_this_cell,_xyz_in_Å": "the vacant site: 0.00 0.00 0.00; Ga 59: -1.30 0.57 0.67; In 27: 0.90 -1.17 0.78; Zn 65: 1.13 0.38 -2.04; Zn 70: -1.69 -0.50 -1.82; O 91: -0.67 1.08 -2.28; O 109: 1.70 -1.45 -1.36; O 113: -2.81 -0.25 -0.19; O 147: -1.82 2.32 0.23; O 140: 2.83 -0.41 1.11; O 157: -1.72 0.72 2.45; O 77: -1.02 -2.34 -1.85; O 74: 2.12 2.38 0.74; O 101: 0.28 -3.14 0.95; Zn 63: -0.73 -0.67 3.31; O 104: 0.94 -1.51 3.19; O 79: 2.80 1.20 -2.03; Zn 60: 0.60 -2.17 -2.96; Zn 61: -1.80 2.85 -1.61; In 24: 3.65 1.04 -0.10; O 141: -2.62 -2.51 1.37; In 31: -1.47 -3.60 0.03", "atoms": [{"line": "O 1s of atom 109", "is": "the most changed O within 4 Å", "neighbours_(and_how_many_O_each_metal_has)": "Ga at 1.86 Å (4 O), Zn at 2.03 Å (4 O), Zn at 2.07 Å (4 O), In at 2.30 Å (4 O)", "from_the_defect_Å": 2.62, "in_the_perfect_film": "Ga at 1.80 Å (4 O), Zn at 1.97 Å (4 O), In at 2.13 Å (6 O)", "moved_from_there_Å": 0.56, "initial-state_shift_in_r²SCAN_eV": 0.43, "of_which_the_change_from_the_perfect_film_eV": 0.7, "shift_with_the_hole_eV": {"r²SCAN": 0.41, "LAK": 0.42, "HSE06": 0.39}}, {"line": "In 3d of atom 27", "is": "a metal with a share of the trapped electrons", "neighbours": "O at 2.07, 2.10, 2.30 and 2.43 Å; nearest metal Ga at 2.80 Å", "from_the_defect_Å": 1.67, "in_the_perfect_film": "O at 2.06, 2.11, 2.13, 2.19, 2.32 and 2.44 Å; nearest metal In at 3.16 Å", "moved_from_there_Å": 0.61, "s_electrons_gained_in_r²SCAN": 0.1, "initial-state_shift_in_r²SCAN_eV": 0.22, "of_which_the_change_from_the_perfect_film_eV": 0.62, "shift_with_the_hole_eV": {"r²SCAN": -0.27, "LAK": -0.27, "HSE06": -0.31}}, {"line": "Ga 2p of atom 59", "is": "a metal with a share of the trapped electrons", "neighbours": "O at 1.83, 1.87 and 1.93 Å; nearest metal Zn at 2.74 Å", "from_the_defect_Å": 1.57, "in_the_perfect_film": "O at 1.79, 1.83, 1.84 and 1.87 Å; nearest metal Zn at 2.70 Å", "moved_from_there_Å": 0.31, "s_electrons_gained_in_r²SCAN": 0.07, "initial-state_shift_in_r²SCAN_eV": 0.17, "of_which_the_change_from_the_perfect_film_eV": 0.28, "shift_with_the_hole_eV": {"r²SCAN": -0.34, "LAK": -0.42, "HSE06": -0.35}}], "other_atoms_within_4_Å": {"columns": "the atom (and its neighbours), its distance from the defect in Å, its initial-state shift in r²SCAN, and the change in that from the perfect film, in eV", "rows": ["Zn 65 (4 O) 2.36 0.49 0.07", "Zn 70 (4 O, was 5 O) 2.53 0.52 0.22", "O 91 (InZn3) 2.61 0.74 0.30", "O 113 (InGa2Zn) 2.83 0.41 0.03", "O 147 (GaZn3) 2.95 0.16 -0.12", "O 140 (In3) 3.06 -0.24 0.15", "O 157 (InGaZn) 3.08 -0.04 -0.18", "O 77 (In2Zn2) 3.15 0.49 0.17", "O 74 (InGa2) 3.27 0.51 -0.05", "O 101 (In3) 3.29 -0.80 0.06", "Zn 63 (4 O) 3.46 0.21 0.01", "O 104 (In3Zn) 3.65 -0.17 -0.02", "O 79 (InGaZn) 3.66 -0.09 -0.02", "Zn 60 (4 O) 3.73 0.36 0.53", "Zn 61 (4 O) 3.74 -0.07 0.19", "In 24 (5 O) 3.80 0.10 0.01", "O 141 (In2Ga) 3.88 -0.37 -0.03", "In 31 (5 O) 3.89 -0.07 0.09"]}, "initial-state_shifts_in_r²SCAN_of_the_cell's_101_O": {"mean_change_from_the_perfect_film_of_the_12_within_4_Å_eV": 0.08, "greatest_eV": {"here": 1.01, "at_the_same_sites_in_the_perfect_film": 0.9}, "number_over_+0.8_eV": {"here": 1, "at_the_same_sites_in_the_perfect_film": 1}}, "mean_seconds_for_one_hole_on_16_vCPUs,_with_the_last_two_starting_from_r²SCAN's_orbitals": {"the start in PBEsol": 337, "r²SCAN": 499, "LAK": 594, "HSE06": 2678}, "run_times": ["r²SCAN ground state, with core levels and field gradients, in VASP, 2 runs (173 to 174 atoms): 475 to 591 s each on 16 vCPUs (Intel Xeon).", "single points with a core hole in r²SCAN, then LAK, then HSE06, in VASP, 3 runs (173 atoms): 2,725 to 5,858 s each on 16 vCPUs (AMD EPYC, Intel Xeon).", "LAK ground state, with core levels and field gradients, in VASP (173 atoms): 767 s on 16 vCPUs (Intel Xeon).", "HSE06 ground state, with core levels and field gradients, in VASP (173 atoms): 2,843 s on 16 vCPUs (Intel Xeon)."]}